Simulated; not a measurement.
{"formula": "Cd4Te3Se", "space_group": "R3m", "property": "point defect", "of": {"defect": "interstitial Te"}, "method": {"name": "HSE06 supercell at one k-point, with the atoms held where r²SCAN+rVV10 left them after a search in PBEsol, and corrected for its size", "program": "VASP 6.6.1, with our DFT code for the band gap and the permittivities, and pydefect 0.10.1 for the correction", "known_error": "This sort of defect wasn't checked systematically, but donors' levels deeper than 0.1 eV were 0.3 eV from measured ones on average, and anion vacancies' 0.5 eV."}, "notes": ["Charges from +2 to −2 were calculated, in a supercell of 56 atoms whose images lie 12.0 Å apart. There, at one mean-value k-point, away from Γ, VASP relaxed 22 defect structures with PBEsol, and then, with r²SCAN+rVV10, the best at each charge that the defect held. A relaxation stops, often at its first step in the second functional, once it is predicted to gain under 4 meV more in the first or 8 meV in the second, and that gain is counted. One that runs out of steps may have up to 50 meV left. The size correction (after Kumagai and Oba) uses a static permittivity of 10.5 to 10.6 by axis.", "The remaining notes are on the crystal's structure and ground state.", "Without spin–orbit coupling, a narrow gap in r²SCAN+rVV10 of a compound of Sb, Te, Hg or Tl can be too wide as well as too narrow.", "With spin–orbit coupling a gap in r²SCAN+rVV10 is usually too narrow, so it needn't be nearer the real one than the gap without."], "caution": "Some of these results are doubtful; see the notes after them.", "structure": {"cell": {"a": 4.536, "c": 44.43}, "sites": [["Cd", "3a", 0, 0, 0], ["Cd", "3a", 0, 0, 0.2473], ["Cd", "3a", 0, 0, 0.4948], ["Cd", "3a", 0, 0, 0.7424], ["Te", "3a", 0, 0, 0.184], ["Te", "3a", 0, 0, 0.4315], ["Te", "3a", 0, 0, 0.9364], ["Se", "3a", 0, 0, 0.6829]], "relaxed_in": "r²SCAN+rVV10", "starting_structure": "a calculated one from the Alexandria database"}, "values": {"host_band_gap_eV": 1.19, "stable_charges": [2, 1, 0], "transition_levels": [{"charges": "+2/+1", "above_valence_band_eV": 0.01, "below_conduction_band_eV": 1.18}, {"charges": "+1/0", "above_valence_band_eV": 0.12, "below_conduction_band_eV": 1.07}]}, "ground_state": {"method": "r²SCAN+rVV10", "program": "our DFT code", "energy_above_hull_meV_per_atom": 14, "magnetic_order": "none"}, "notes_on_the_results": {"notes": ["VASP then ran HSE06 on three of the defect's structures and on the perfect cell, with the atoms held. Those are the states that were stable in r²SCAN or might become so, and the hybrid hasn't tested any other charge. The valence-band top is the perfect cell's highest level, moved by r²SCAN's step from its k-point to the true top, and the gap of 1.2 eV is HSE06's by our DFT code. These values leave out spin–orbit coupling, which narrows the ground state's gap by 0.26 eV.", "As the Fermi level rises through the gap, the defect's charge goes from +2 to +1, then 0. (+2/+1) lies 0.01 eV above the valence-band top and 1.18 eV below the conduction-band bottom. (+1/0) lies 0.12 eV above the valence-band top and 1.07 eV below the conduction-band bottom. No negative state was found to be stable in the gap.", "Counting from the valence-band top, the study from r²SCAN+rVV10's energies, in the same gap, has (+2/0) at 0.04 eV.", "At a charge of 0, it has 1 Se at 2.55 Å and 3 Cd at 2.79 to 3.08 Å, and one Se atom has moved 1.5 Å away from it. At a charge of +1, with one unpaired electron and 77% of the atoms' spin on one Se and two Te, it has 1 Se at 2.55 Å and 3 Cd at 2.83 to 3.03 Å, and one Se atom has moved 1.8 Å away from it. At a charge of +2, it has 1 Se at 2.68 Å and 4 Cd at 2.89 to 3.24 Å, and one Se atom has moved 2.4 Å away from it.", "That near the valence-band top, and at so high a charge, (+2/+1) may not lie in the gap at all, given the error of the correction for the cell's size.", "Each charge's spin was chosen in PBEsol, at a k-point that splits degenerate levels, so a higher one may be the true one. Only its likeliest places were calculated, so a lower one may have been missed. At a charge of +2 it has pushed one Se so far that it may have taken that atom's site, and left that atom as the interstitial. The two may then cost less apart. Only the nearest neighbours are listed, so longer bonds may be left out.", "The charge +1 is stable by only 0.06 eV, which is within this method's error, so it may not be stable at all.", "The remaining notes are on the crystal's structure and ground state.", "Another structure of this formula, one from the Materials Project in space group Pmm2, lies 6 meV per atom below the crystal."]}, "run_times": {"this_property": ["Our DFT code, r²SCAN single point, 2 runs (8 atoms): 11 s (49 k-points) and 16 s (128 k-points) on 4 vCPUs (AMD EPYC).", "Our DFT code, r²SCAN single point with band energies, 3 runs (8 atoms, 100 k-points): from 12 s (bands at 3 k-points) to 24 s (bands at 59 k-points) on 4 vCPUs, summing to 59 s.", "Our DFT code, HSE06 single point (8 atoms, 100 k-points): 95 s on 16 vCPUs (AMD EPYC).", "Our DFT code, r²SCAN DFPT Γ-point phonons, permittivity and Born charges with their ground state (8 atoms, 100 k-points, 675-point k-mesh for the density and further k-points of its own for the field's response): 1.9 min on 16 vCPUs (AMD EPYC).", "pydefect, finite-size charge corrections, 20 runs: 2 to 3 s each on 4 vCPUs (AMD EPYC), summing to 52 s.", "Its runs, timed or not, include those on the perfect crystal, and the semilocal search for the defect's structures."]}}